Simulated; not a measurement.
{"formula": "GdVO4", "space_group": "I4_1/a", "property": "orbital make-up of the electronic states", "method": {"name": "r²SCAN, with Löwdin's projections of the states", "program": "our DFT code", "known_error": "In our tests on 61 crystals, our DFT code and VASP agreed within 0.05 eV on a centre and 1 point on a share nine times in ten, but another choice of orbitals often changes a share by 10 to 60% of itself, and typically moves a centre by 0.1 eV, or by 0.3 for an early metal's d and 0.7 for a metal's p."}, "notes": ["Our DFT code projects the states on free atoms' orbitals, made orthogonal by Löwdin's method, and our own script averages over energy, so counts and shares are approximate.", "A shell's centre is the mean energy of the middle 80% of its filled states, over all its element's atoms, and its marks are the means around their 10% and 90% points. Its count includes its share of the bonds, so a formally empty shell has one too.", "What a shell has below the lowest energy that is counted, as in the 2s bands of N, O and F, is left out, so its count can be short.", "r²SCAN puts Gd's filled 4f states about 3 eV too high, and its empty ones too low.", "Energies are from the valence-band top, and states are counted down to −12 eV. A shell may have gaps between its marks, so its centre is a mean and needn't be a level. Weight in a distant band can pull a mark far out, and the centre too.", "The shares of the highest filled and the lowest empty state are means over any states that are degenerate with them. Those within 0.3 eV can differ, since a flatter band nearby can outweigh that state.", "The rest of the states lies in shells that aren't named, such as most elements' outer s, or in no orbital, as between the atoms. Most metals' empty p shells aren't projected on, so their neighbours' counts and shares take in part of that weight.", "The d shell of Gd is wide enough to take in part of the neighbours' states, so its weight in the filled states can be too high.", "These states are calculated without spin–orbit coupling, which would split Gd 4f.", "The remaining notes are on the crystal's structure and ground state.", "In a wide-gap oxide of Ti, V, Nb, Ta, Mo or W, the gap in r²SCAN is typically 0 to 15% below the measured edge of absorption, by our tests.", "r²SCAN can choose the wrong magnetic order, or give one to a crystal that really has none."], "structure": {"origin_choice": 2, "cell": {"a": 5.071, "c": 11.374}, "sites": [["Gd", "4a", 0, 0.25, 0.125], ["V", "4b", 0, 0.25, 0.625], ["O", "16f", 0.1409, 0.0016, 0.2952]], "relaxed_in": "r²SCAN", "starting_structure": "a guess, made by putting other elements into another crystal's structure, and relaxing or resizing it with learned potentials"}, "values": {"filled_shells": {"Gd 5d": {"electrons_per_atom": 1.1, "centre_eV": -2.97, "lower_mark_eV": -4.1, "upper_mark_eV": -1.0}, "Gd 4f": {"electrons_per_atom": 7.1, "centre_eV": -2.33, "lower_mark_eV": -2.9, "upper_mark_eV": -1.8}, "V 3d": {"electrons_per_atom": 2.9, "centre_eV": -3.27, "lower_mark_eV": -4.1, "upper_mark_eV": -1.8}, "O 2p": {"electrons_per_atom": 4.8, "centre_eV": -2.19, "lower_mark_eV": -3.9, "upper_mark_eV": -0.4}}, "shares_within_0.3_eV_of_the_valence_band_top_percent": {"O 2p": 95, "V 3d": 1, "Gd 5d": 1, "Gd 4f": 1, "the rest": 1}, "shares_within_0.3_eV_of_the_conduction_band_bottom_percent": {"V 3d": 70, "O 2p": 19, "Gd 5d": 7, "Gd 4f": 2, "the rest": 3}, "shares_of_the_highest_filled_state_percent": {"O 2p": 98, "Gd 4f": 1, "the rest": 1}, "shares_of_the_lowest_empty_state_percent": {"V 3d": 76, "O 2p": 14, "Gd 5d": 5, "the rest": 6}}, "ground_state": {"method": "r²SCAN", "program": "our DFT code", "energy_above_hull_meV_per_atom": 22, "magnetic_order": "antiferromagnetic"}, "notes_on_the_results": {"notes": ["The remaining notes are on the crystal's structure and ground state.", "The crystal lies 22 meV per atom above another structure of this formula, a measured one (COD 1527824) in space group I4_1/amd."]}, "run_times": {"this_property": ["Our DFT code, r²SCAN single point with density of states (12 atoms, 6×6×6 k-mesh, 12×12×12 k-mesh for the density of states, spin-polarised): 66 s on 16 vCPUs (AMD EPYC)."]}}